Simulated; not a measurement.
{"material": "rutile TiO₂ with 5 Ge for Ti in 8 formula units, with its cations in a quasi-random order, stress-free", "wanted": "its permittivity, soft modes and gap, as a capacitor's dielectric", "series": ["rutile TiO₂ with 5 M for Ti in 8 formula units, with its cations in a quasi-random order, stress-free: M changes", "rutile TiO₂ with n times 1 Ge for Ti, with its cations in a quasi-random order, stress-free: the share changes"], "method": "Plane-wave PAW DFT in VASP 6.6.1 (a patched build, r10), at 0 K and without spin, in a neutral periodic cell, Ti₃Ge₅O₁₆. It has a cutoff of 600 eV, mostly the GW potentials, a correction for Pulay stress, and 16 k-points, moved a quarter of a step off Γ. Its cations' order is the one in that cell whose pair correlations are nearest to a random alloy's. The learned potential PET-MAD searched for distortions from 34 shaken starts, and PBEsol relaxed its lowest minimum. As the cell repeats, its remaining Ti atoms form endless rows of sites under 4.7 Å apart. Each functional relaxed the atoms and the lattice itself, and went on downhill wherever a vibration at Γ was unstable, alone or with a strain, whose stiffness was taken from the learned potential. So only distortions with this cell's period were tried. Force constants are by central differences: along all 69 directions in PBEsol, and along the soft and polar ones (9 in r²SCAN+rVV10 and 9 in the LDA) in the others, with PBEsol's between the rest. Optical permittivities and Born charges are by perturbation theory, which VASP doesn't have for meta-GGAs. So each permittivity that is labelled r²SCAN+rVV10 has that functional's structure and forces, but PBEsol's optical part and Born charges on that structure. For fields of 1 MV/cm, the atoms are relaxed at fixed strain under the field's forces on their zero-field Born charges, with the symmetry that the field leaves. Gaps are on a finer mesh through Γ. A hybrid's is for the r²SCAN+rVV10 structure, as PBEsol's gap there plus the hybrid's change from it on a coarse mesh. The dielectric-dependent hybrid is PBE0 with its share of exact exchange set to 1 over PBEsol's mean optical permittivity there. In r²SCAN+rVV10 the force on an atom of Ge has a numerical ripple as it crosses the real-space grid. That was measured by sliding the whole crystal rigidly, at one k-point, and taken off the force constants, though some of it remains in the structure and in the values in a field. ", "definitions": "Permittivities are relative and at fixed strain, for one domain with classical ions at 0 K, and have no part from moving walls, hopping defects or carriers. a, b and c are the conventional axes of the ideal rutile structure, as this cell deforms them. Where it shears them, values along a, b and c are along the three perpendicular directions that lie nearest to them. A mean is a third of the trace. A numerical range is for every force constant being 0.1 eV/Å² stiffer or softer, and a permittivity is given as over a value where a direction that carries a dipole is too flat to resolve. The permittivity between two fields is the change in electric displacement over the change in field, each applied to the relaxed cell. An axis's soft mode is the lowest transverse vibration that gives at least a tenth of the ions' permittivity along it, or else the one that gives most. Where several give about a tenth, a slight change in the forces can change which that is. A negative frequency is an imaginary one. A polar distortion is one that allows a polarisation which the ions on their ideal sites wouldn't, and may be only a dopant's off-centring. Shifts are from the nearest ideal sites, less the anions' mean shift. Their polarisation has no part from the electrons, and includes that of the atoms that move around a dopant or vacancy, which isn't ferroelectricity. Space groups hold within 0.012 Å, and coordinations are Hoppe's effective ones. A cell's framework is the bonds of the cations on Ti's sites, up to 1.3 times each one's mean length. The cell counts as its phase while it keeps most of the ideal framework's bonds, gains few others, and keeps roughly its shape, so it may be tilted, distorted, or rebuilt around a dopant.", "known_errors": ["Against measurements, where the first method is judged by marks that were set beforehand. In these checks alone, a cell with any polar distortion counts as having a 1/ε of 0, since none of the measured crystals is ferroelectric.", "1/ε of rutile, anatase, SnO₂ and GeO₂ at room temperature, in r²SCAN+rVV10, PBEsol and the LDA: 7 values are off by a mean 27%, 31% and 21%, or with signs −23%, −31% and −19% (mark 20%). That misses.", "1/ε of rutile, titanates and BaZrO₃ under 50 K, in r²SCAN+rVV10, PBEsol and the LDA: 6 values are off by a mean 32%, 49% and 31%, or with signs −27%, −49% and −2.7% (mark 20%). That misses.", "1/ε between undoped oxides or their axes, in r²SCAN+rVV10, PBEsol and the LDA: 20 changes are off by 23%, 24% and 26% of their mean size (mark 50%); the sign is right in 20, 20 and 20 of 20 (mark 80%). That passes. Scored again afterwards, with each polar cell's own permittivity: 20 changes are off by 24%, 26% and 26% of their mean size; the sign is right in 20, 19 and 20 of 20.", "1/ε with doping or alloying, in rutile, perovskites and MgO, where Al in rutile has only a sign, in r²SCAN+rVV10, PBEsol and the LDA: 7 changes are off by 132%, 122% and 136% of their mean size (mark 50%); the sign is right in 8, 5 and 7 of 10 (mark 80%). That misses. Scored again afterwards, with each polar cell's own permittivity: 7 changes are off by 62%, 72% and 63% of their mean size; the sign is right in 8, 6 and 7 of 10.", "SrTiO₃'s permittivity between ±1 MV/cm at room temperature, from a fit that is probably extrapolated, and which of two directions in rutile a field lowers more, in r²SCAN+rVV10, PBEsol and the LDA: 1 value is off by 39%, 54% and 17%, or with signs 39%, 54% and 17% (mark 30%); the sign is right in 1, 1 and 1 of 1 (mark 100%). That misses.", "Undoped oxides' soft modes at room temperature, in r²SCAN+rVV10, PBEsol and the LDA: 11 values are off by a mean 17%, 27% and 15%, or with signs −14%, −27% and −9% (mark 15%). That misses.", "Undoped oxides' lattice constants at room temperature, in r²SCAN+rVV10, PBEsol and the LDA: 12 values are off by a mean 0.2%, 0.3% and 1.2%, or with signs −0.2%, −0.3% and −1.2% (mark 0.5%). That passes.", "Undoped oxides' optical permittivity, which for the first method is PBEsol's on its structure, in r²SCAN+rVV10, PBEsol and the LDA: 7 values are off by a mean 15%, 16% and 15%, or with signs 15%, 16% and 15% (mark 10%). That misses.", "Undoped oxides' gaps, mostly optical ones, in HSE06, the dielectric-dependent hybrid, r²SCAN+rVV10, PBEsol and the LDA: 18 values are off by a mean 8%, 6%, 29%, 42% and 40%, or with signs −2.6%, 3.0%, −29%, −42% and −40% (mark 10%); 11 changes are off by 38%, 20%, 38%, 48% and 43% of their mean size (mark 50%); the sign is right in 10, 11, 10, 9 and 10 of 11 (mark 80%). That passes.", "Undoped rutile TiO₂ is much too soft here. Its permittivity in r²SCAN+rVV10 is about 270 along a and 440 along c, against a measured 90 and 167 at room temperature, and 115 and 251 at 4 K (Samara and Peercy). So it probably turns polar too readily with strain or dopants. In PBEsol even the stress-free crystal distorts, by its vibration at (½, ½, ¼), which the real one doesn't.", "A ferroelectric cell's permittivity is that of one frozen domain. So a dopant or strain that makes it more polar can lower it here, and yet raise it at room temperature, by bringing the Curie point nearer. No such permittivity has a check against measurements.", "A finer k-mesh moved a soft mode's force constant by up to 0.1 eV/Å² in rutile, anatase and SrTiO₃, which is about 3% of a permittivity of 100, and 30% of one of 1,000. Equivalent axes can differ by as much. Four cases were repeated whole on finer meshes, which moved their gaps by under 1%.", "In the first 63 repeats in Quantum ESPRESSO, with other potentials, PBEsol's 1/ε differed by a median 3%. Soft crystals differed more: KTaO₃'s permittivity was about 330 here and 2,500 there, and BaO's 109 and 75.", "A doped cell is one arrangement, and not an average over them. So the arrangement, and the cell's shape, can decide the sign of a change, and of a trend with the share.", "The learned potential slightly favours polar forms. Of the first 135 cells that were searched again from another seed, two ended lower, by 1 and 4 meV per formula unit. "], "static_permittivity_along_a_b_c": {"r²SCAN+rVV10": [36.8, 36.8, 23.6], "PBEsol": [47.8, 47.8, 25.4], "LDA": [38.2, 38.2, 23.8]}, "mean_static_permittivity": {"r²SCAN+rVV10": 32.4, "PBEsol": 40.3, "LDA": 33.4}, "principal_static_permittivities": {"r²SCAN+rVV10": [23.6, 32.8, 40.8], "PBEsol": [25.4, 47.6, 48.0], "LDA": [23.8, 37.1, 39.3]}, "optical_permittivity_along_a_b_c": {"PBEsol on the r²SCAN+rVV10 structure": [5.36, 5.36, 6.12], "PBEsol": [5.36, 5.36, 6.16], "LDA": [5.31, 5.31, 6.07]}, "along b (the most polarisable axis in PBEsol)": {"static_permittivity's_numerical_range": {"r²SCAN+rVV10": [35.9, 37.7], "PBEsol": [45.7, 50.4], "LDA": [37.1, 39.5]}, "permittivity_between_fields_of_±1_MV_per_cm": {"r²SCAN+rVV10": 37.4, "PBEsol": 47.0, "LDA": 37.9}, "polarisation_gained_in_each_field_uC_per_cm2": {"r²SCAN+rVV10": [3.22, 3.22], "PBEsol": [4.07, 4.07], "LDA": [3.26, 3.26]}, "energy_stored_in_each_field_J_per_cm3": {"r²SCAN+rVV10": [1.61, 1.61], "PBEsol": [2.02, 2.02], "LDA": [1.61, 1.61]}}, "soft_mode_along_a_b_c_per_cm": {"r²SCAN+rVV10": [84, 84, 394], "PBEsol": [61, 61, 376], "LDA": [73, 73, 393]}, "its_share_of_the_ions'_permittivity": {"r²SCAN+rVV10": [0.12, 0.12, 0.8], "PBEsol": [0.23, 0.23, 0.87], "LDA": [0.18, 0.18, 0.89]}, "the_cell's_lowest_and_highest_optical_vibration_per_cm": {"PBEsol": [61, 821]}, "gap_eV": {"r²SCAN+rVV10": 2.09, "PBEsol": 1.61, "LDA": 1.58, "HSE06": 3.42, "dielectric-dependent hybrid": 3.44}, "dielectric-dependent_hybrid's_share_of_exact_exchange": 0.178, "space_group": {"r²SCAN+rVV10": "Immm", "PBEsol": "Immm", "LDA": "Immm"}, "a_b_c_A": {"r²SCAN+rVV10": [4.475, 4.475, 2.909], "PBEsol": [4.492, 4.492, 2.912], "LDA": [4.45, 4.45, 2.894]}, "angles_deg": {"r²SCAN+rVV10": [90.0, 90.0, 89.9], "PBEsol": [90.0, 90.0, 89.9], "LDA": [90.0, 90.0, 89.9]}, "volume_per_formula_unit_A3": {"r²SCAN+rVV10": 29.13, "PBEsol": 29.38, "LDA": 28.65}, "mean_polar_shift_of_Ti_along_a_b_c_A": {"r²SCAN+rVV10": [0.0, 0.0, 0.0], "PBEsol": [0.0, 0.0, 0.0], "LDA": [0.0, 0.0, 0.0]}, "what_explains_them_in_r²SCAN+rVV10": {"by_element": {"Ge": {"mean_bond_A": 1.899, "shortest_bond_A": 1.872, "coordination": 6.0, "largest_shift_A": 0.04, "mean_PBEsol_born_charge_along_a_b_c_e": [4.4, 4.4, 4.8]}, "Ti": {"mean_bond_A": 1.94, "shortest_bond_A": 1.912, "coordination": 6.0, "largest_shift_A": 0.0, "mean_PBEsol_born_charge_along_a_b_c_e": [5.7, 5.7, 6.73]}, "O": {"largest_shift_A": 0.05, "mean_PBEsol_born_charge_along_a_b_c_e": [-2.44, -2.44, -2.76]}}, "framework's_bonds": {"ideal": 48, "lost": 0, "new": 0}, "valence_edge": {"over_the_mean_potential_at_the_oxygen_cores_eV": 123.05, "elements'_shares": {"O": 0.99}}, "conduction_edge": {"over_the_mean_potential_at_the_oxygen_cores_eV": 125.14, "elements'_shares": {"Ti": 0.85, "Ge": 0.08, "O": 0.07}}}, "changes": {"from": "rutile TiO₂, stress-free", "1000 over the mean static permittivity": {"r²SCAN+rVV10": 27.8, "PBEsol": 22.7, "LDA": 25.9, "methods_agree_on_the_sign": "yes"}, "the permittivity between fields of ±1 MV/cm along the most polarisable axis": {"r²SCAN+rVV10": -266.6, "PBEsol": -368.0, "LDA": -234.1, "methods_agree_on_the_sign": "yes"}, "the gap, in eV": {"r²SCAN+rVV10": -0.12, "PBEsol": -0.26, "LDA": -0.26, "HSE06": 0.02, "dielectric-dependent hybrid": 0.44, "methods_agree_on_the_sign": "no"}}, "r²SCAN+rVV10_structure": {"cell_A": [[4.479, 4.479, 0.0], [4.47, -4.47, 0.0], [-4.475, -0.005, -5.818]], "fractional_positions": {"Ge": "0.3750 0.8750 0.7500; 0.1282 0.6282 0.2565; 0.2501 0.2501 0.5003; 0.6218 0.1218 0.2435; 0.4999 0.4999 0.9997", "Ti": "0.8750 0.3750 0.7500; 0.0004 0.0004 0.0007; 0.7496 0.7496 0.4993", "O": "0.3750 0.1829 0.7500; 0.3750 0.5671 0.7500; 0.0611 0.7524 0.5048; 0.4437 0.7524 0.5048; 0.1287 0.3266 0.2573; 0.1287 0.9307 0.2573; 0.2009 0.5046 0.0093; 0.8750 0.0706 0.7500; 0.8750 0.6794 0.7500; 0.5491 0.2454 0.4907; 0.9416 0.2454 0.4907; 0.6213 0.4234 0.2427; 0.3063 0.9976 0.9952; 0.6889 0.9976 0.9952; 0.6213 0.8193 0.2427; 0.8084 0.5046 0.0093"}}, "run_times": ["a search with the learned potential PET-MAD, 6 runs (24 atoms): 45 to 70 s each on 16 vCPUs (AMD EPYC, Intel Xeon).", "PBEsol relaxation in VASP, 14 runs (24 atoms): 66 to 577 s each on 16 vCPUs (AMD EPYC, Intel Xeon).", "PBEsol forces on displaced atoms in VASP, 15 runs (24 atoms): 512 to 2,540 s each on 16 vCPUs (AMD EPYC, Intel Xeon).", "r²SCAN+rVV10 relaxation in VASP, 9 runs (24 atoms): 410 to 1,492 s each on 16 vCPUs (AMD EPYC, Intel Xeon).", "PBEsol permittivity and Born charges by perturbation theory in VASP, 5 runs (24 atoms): 721 to 1,353 s each on 16 vCPUs (AMD EPYC, Intel Xeon).", "r²SCAN+rVV10 forces on displaced atoms in VASP, 12 runs (24 atoms): 468 to 1,381 s each on 16 vCPUs (AMD EPYC, Intel Xeon).", "r²SCAN+rVV10 forces on a crystal that slides across the grid in VASP, 8 runs (24 atoms): 154 to 896 s each on 16 vCPUs (AMD EPYC, Intel Xeon).", "r²SCAN+rVV10 relaxation under constant forces in VASP (24 atoms): 992 s on 16 vCPUs (AMD EPYC).", "r²SCAN+rVV10 levels on a fine mesh in VASP (24 atoms): 658 s on 16 vCPUs (Intel Xeon).", "PBEsol relaxation under constant forces in VASP (24 atoms): 424 s on 16 vCPUs (AMD EPYC).", "PBEsol levels on a fine mesh in VASP, 7 runs (24 atoms): 126 to 451 s each on 16 vCPUs (AMD EPYC, Intel Xeon).", "LDA relaxation in VASP, 6 runs (24 atoms): 92 to 877 s each on 16 vCPUs (AMD EPYC, Intel Xeon).", "LDA forces on displaced atoms in VASP, 6 runs (24 atoms): 81 to 717 s each on 16 vCPUs (AMD EPYC, Intel Xeon).", "LDA permittivity and Born charges by perturbation theory in VASP (24 atoms): 1,179 s on 16 vCPUs (AMD EPYC).", "LDA relaxation under constant forces in VASP (24 atoms): 274 s on 16 vCPUs (AMD EPYC).", "LDA levels on a fine mesh in VASP (24 atoms): 166 s on 16 vCPUs (AMD EPYC).", "HSE06 single point in VASP, 6 runs (24 atoms): 557 to 1,095 s each on 32 vCPUs (AMD EPYC, Intel Xeon).", "dielectric-dependent hybrid single point in VASP (24 atoms): 607 s on 32 vCPUs (Intel Xeon)."]}